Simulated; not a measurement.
{"formula": "TlYGeSe3", "space_group": "P2_1/m", "property": "Bader charges", "method": {"name": "r²SCAN+rVV10, with Bader's analysis of the density", "program": "our DFT code", "known_error": "In our tests on over 100 crystals, our DFT code's and VASP's mean charges of an element differed by 0.01 e in the median, and by about 0.3 e at most, in perchlorates, where our DFT code's match a calculation with all the electrons."}, "notes": ["Sites are numbered by element in the order of the structure's list, and are given only where an element's atoms differ by 0.05 e or more.", "A Bader charge is not an oxidation state: in a salt it's usually smaller, and in an alloy it also counts how the atoms share the space.", "Our own script averages the atoms' charges, and gives any maximum of the density on a bond between two like atoms of a non-metal or metalloid to those atoms.", "The values leave out spin–orbit coupling.", "The remaining notes are on the crystal's structure and ground state.", "Without spin–orbit coupling, a narrow gap in r²SCAN+rVV10 of a compound of Sb, Te, Hg or Tl can be too wide as well as too narrow."], "values": {"mean_charges_e": {"Tl": 0.6, "Y": 1.94, "Ge": 0.58, "Se": -1.04}, "charges_of_unlike_sites_e": {"Se1": -1.02, "Se2": -1.26, "Se3": -0.85}, "mean_basin_volumes_Å3": {"Tl": 30.4, "Y": 15.0, "Ge": 19.0, "Se": 34.6}}, "structure": {"cell": {"a": 8.341, "b": 3.988, "c": 10.811, "beta": 106.44}, "sites": [["Tl", "2e", 0.2429, 0.25, 0.2835], ["Y", "2e", 0.6429, 0.25, 0.1567], ["Ge", "2e", 0.1313, 0.25, 0.5571], ["Se", "2e", 0.1015, 0.25, 0.7784], ["Se", "2e", 0.6114, 0.25, 0.8895], ["Se", "2e", 0.6599, 0.25, 0.4255]], "relaxed_in": "r²SCAN+rVV10", "starting_structure": "a calculated one from the Open Quantum Materials Database"}, "ground_state": {"method": "r²SCAN+rVV10", "program": "our DFT code", "energy_above_hull_meV_per_atom": 36, "magnetic_order": "none"}, "notes_on_the_results": {"notes": ["The basins leave out 2% of the cell, where the density is under 0.001 electrons per bohr³."]}, "run_times": {"this_property": ["Our DFT code, r²SCAN+rVV10 single point with Bader charges (12 atoms, 120 k-points): 11 s on 16 vCPUs (Intel Xeon)."]}}